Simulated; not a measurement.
{"formula": "NiV2Se4S2", "space_group": "C2/m", "property": "plasma frequency and Fermi velocity", "method": {"name": "r²SCAN+rVV10", "program": "The DFT code and BoltzTraP2 26.3.1", "known_error": "In our tests on 28 metals, its plasma frequencies missed the measured ones by 13% in the median and were mostly too high, most of all in the magnets Fe and FeSn, at 1.7 and 2.6 times the measured."}, "notes": ["BoltzTraP2 interpolated the bands from 908 irreducible k-points. The sums over the Fermi surface are at 300 K, without spin–orbit coupling. The plasma frequency is Drude's, unscreened. All electrons are taken to have one mean free path λ, which isn't calculated. Correlations that make electrons heavier are left out."], "values": {"plasma_frequency_eV": 2.1, "rms_fermi_velocity_1e5_m_per_s": 3.59, "resistivity_times_mean_free_path_1e-16_ohm_m2": 43.7, "lowest_plasma_frequency_eV": 0.62, "highest_plasma_frequency_eV": 3.35, "resistivity_times_mean_free_path_along_best_axis_1e-16_ohm_m2": 19.1, "resistivity_times_mean_free_path_along_worst_axis_1e-16_ohm_m2": 295}, "structure": {"cell": {"a": 12.173, "b": 3.167, "c": 9.742, "beta": 116.1}, "sites": [["Ni", "2a", 0, 0, 0], ["V", "4i", 0.3302, 0, 0.7183], ["Se", "4i", -0.0016, 0, 0.2358], ["Se", "4i", 0.3351, 0, 0.4525], ["S", "4i", 0.1978, 0, 0.1218]], "relaxed_in": "r²SCAN+rVV10", "starting_structure": "a calculated one from the Open Quantum Materials Database"}, "ground_state": {"method": "r²SCAN+rVV10", "program": "dft", "energy_above_hull_meV_per_atom": 96, "magnetic_order": "none"}, "notes_on_the_results": {"notes": ["The plasma frequency is 3.35 eV along b, 1.30 at 12° from the normal to the ab plane and 0.62 at 12° from a, with a root mean square of 2.10. On their own k-mesh, these sums have 0.25 states per eV and atom at the Fermi level.", "The resistivity times λ is 19.1 × 10⁻¹⁶ Ω m² along b, 77.2 at 12° from the normal to the ab plane and 295 at 12° from a, with a harmonic mean of 43.7."]}, "run_times": {"this_property": ["r²SCAN+rVV10 single point with band energies, 5 runs (9 atoms, 288 k-points): from 11 s (bands at 125 k-points) to 21 s (bands at 908 k-points) on 16 vCPUs (AMD EPYC), summing to 76 s.", "BoltzTraP2, band interpolation and Boltzmann transport, 3 runs (9 atoms, 3 bands): from 2 s (125 irreducible k-points) to 4 s (908 irreducible k-points) on 4 vCPUs (Intel Xeon), summing to 8 s.", "Together these used 21 vCPU-minutes."]}}